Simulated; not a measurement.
{"formula": "C20H14N4O4", "space_group": "P-1", "property": "band gap", "method": {"name": "HSE06, without phonons or spin–orbit coupling, but for the values that name the coupling", "program": "dft", "known_error": ""}, "notes": ["HSE06's band edges were sought on its k-mesh, at points where the ground state's bands lie at or near their edges, and where its own levels pointed to a narrower gap. So a place that symmetry doesn't fix is usually taken from those bands, and is only rough.", "Coordinates of k are in the reciprocal axes of the conventional cell."], "structure": {"cell": {"a": 6.827, "b": 7.191, "c": 8.811, "alpha": 73.18, "beta": 83.56, "gamma": 90.08}, "sites": [["C", "2i", 0.0297, 0.4008, 0.3842], ["C", "2i", 0.1434, 0.4983, 0.6009], ["C", "2i", 0.1404, 0.1475, 0.2898], ["C", "2i", 0.1739, 0.4014, 0.486], ["C", "2i", 0.1896, 0.1622, 0.0021], ["C", "2i", 0.1919, 0.0576, 0.1632], ["C", "2i", 0.2454, 0.0742, 0.8849], ["C", "2i", 0.2485, 0.864, 0.2045], ["C", "2i", 0.302, 0.8818, 0.9295], ["C", "2i", 0.3024, 0.7735, 0.088], ["H", "2i", 0.1466, 0.3124, 0.9714], ["H", "2i", 0.1767, 0.0667, 0.409], ["H", "2i", 0.2551, 0.5026, 0.6783], ["H", "2i", 0.2475, 0.1512, 0.7598], ["H", "2i", 0.2512, 0.7852, 0.3294], ["H", "2i", 0.3118, 0.3301, 0.4704], ["H", "2i", 0.3477, 0.6245, 0.1172], ["O", "2i", 0.3805, 0.894, 0.6645], ["O", "2i", 0.4198, 0.6238, 0.8451], ["N", "2i", 0.0571, 0.3114, 0.2633], ["N", "2i", 0.3707, 0.7938, 0.8044]], "relaxed_in": "r²SCAN+rVV10", "starting_structure": "a measured one from the Crystallography Open Database"}, "values": {"band_gap_eV": 2.23, "gap_type": "indirect", "valence_top_at": "Γ", "conduction_bottom_at": "zone-boundary point k = (0.5, 0.5, 0.5)", "least_direct_gap_eV": 2.41, "least_direct_gap_at": "near k = (−0.24, 0.46, 0.47)", "band_gap_with_spin_orbit_eV": 2.23}, "ground_state": {"method": "r²SCAN+rVV10", "program": "dft", "energy_above_hull_meV_per_atom": 394, "band_gap_eV": 1.54, "magnetic_order": "none"}, "notes_on_the_results": {"notes": ["Spin–orbit coupling doesn't change the gap in r²SCAN on this structure, and so is taken not to change HSE06's."]}, "run_times": {"this_property": ["HSE06 single point with band energies (42 atoms, 24 k-points, bands at 6 k-points): 23 s on 16 vCPUs (AMD EPYC).", "r²SCAN single point, 2 runs (42 atoms): 7 s (24 k-points) and 16 s (120 k-points) on 16 vCPUs (AMD EPYC).", "r²SCAN single point with band energies, 3 runs (42 atoms, 24 k-points): from 11 s (bands at 60 k-points) to 15 s (bands at 105 k-points) on 16 vCPUs (AMD EPYC), summing to 38 s.", "r²SCAN+SOC single point with band energies (42 atoms, 24 k-points, with a search for the band edges over many further k-points): 16 s on 16 vCPUs (AMD EPYC).", "Together these used 27 vCPU-minutes.", "Of these, the runs added for a study of the band edges with spin–orbit coupling (methods run: r²SCAN, r²SCAN+SOC) used 21 vCPU-minutes.", "A calculation may also rest on runs that weren't added for it."]}}